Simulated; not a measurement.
{"formula": "Gd2Re3B6", "space_group": "C2/c", "property": "relaxed structure and formation energy", "method": {"name": "r²SCAN", "program": "our DFT code", "known_error": "On alloys and other crystals with few anions or none in our tests, it missed measured formation enthalpies by 0.05 eV per atom and volumes by 1.5% on average. Its competing phases and elements may have used one too. Put on one zero, their energies agreed within 0.13 meV per atom in nine of ten, but about one magnetic run in fifty ended in another state."}, "notes": ["A learned potential took the relaxation's first steps, and DFT finished it. No distortion of lower symmetry was looked for, except any that an order of spins or orbitals brings, so the crystal may be unstable against one.", "The values with spin–orbit coupling rest on a further run, with no atom moved and the spins started along c. All the others leave it out. In our tests on six compounds, our DFT code and VASP differed by 0.01 eV per atom on average in the coupling's effect on the formation energy.", "The hull is built from a list of measured and predicted phases of these elements, in the same method. Most of those were relaxed by a learned potential and then loosely by DFT, which in a few left the potential's cell as it was.", "In our tests the cohesive energies of 22 transition metals missed by 0.4 eV per atom on average, and a compound carries its elements' errors in proportion.", "The states at the Fermi level are averaged over about 0.1 eV.", "A label such as Re1 counts that element's sites, in the structure's order.", "The formation energy is relative to ferromagnetic hcp Gd, hcp Re and α-rhombohedral B.", "Our list of phases has no other structure of this formula, so none was compared.", "r²SCAN can choose the wrong magnetic order in a metal."], "caution": "Some of these results are doubtful; see the notes after them.", "values": {"formation_energy_eV_per_atom": -0.552, "energy_above_hull_meV_per_atom": 0, "cohesive_energy_eV_per_atom": 6.72, "band_gap_eV": 0.0, "states_at_fermi_level_per_eV_per_atom": 0.36, "unenhanced_sommerfeld_coefficient_mJ_per_K2_per_mol_of_atoms": 0.86, "density_g_per_cm3": 11.73, "volume_Å3_per_atom": 12.07, "magnetic_order": "ferromagnetic", "kind_of_order_is_decided_in_this_method": false, "net_moment_μB_per_formula_unit": 13.9, "formation_energy_with_spin_orbit_eV_per_atom": -0.539, "band_gap_with_spin_orbit_eV": 0.0, "states_at_fermi_level_with_spin_orbit_per_eV_per_atom": 0.37, "dimensions_of_bonding": 3, "is_polar": false, "nearest_neighbours_Å": {"B–B": 1.79, "Re–B": 2.11, "Gd–B": 2.69}, "neighbours": {"Gd": "10 B at 2.69 to 3.19 Å, 8 Re at 3.06 to 3.64 Å and 3 Gd (1 at 3.11, 1 at 3.32 and 1 at 3.82 Å)", "Re1": "8 B at 2.24 to 2.35 Å, 2 Re at 2.98 Å and 4 Gd (2 at 3.15 and 2 at 3.18 Å)", "Re2": "6 B at 2.11 to 2.29 Å, 3 Re (1 at 2.71, 1 at 2.76 and 1 at 2.98 Å) and 5 Gd at 3.06 to 3.39 Å", "B1": "3 B (1 at 1.79, 1 at 1.80 and 1 at 1.82 Å), 3 Re (2 at 2.24 and 1 at 2.30 Å) and 3 Gd (1 at 2.69, 1 at 2.81 and 1 at 2.90 Å)", "B2": "2 B at 1.80 and 1.86 Å (115° apart), 3 Re (1 at 2.20, 1 at 2.29 and 1 at 2.35 Å) and 4 Gd (3 at 2.72 to 2.84 and 1 at 3.19 Å)", "B3": "1 B at 1.82 Å, 4 Re at 2.11 to 2.29 Å and 3 Gd (1 at 2.70, 1 at 2.76 and 1 at 2.94 Å)"}, "lowest_mixture_of_other_formulas": [{"formula": "GdReB4", "space_group": "Pbam", "share_of_atoms": 0.621, "formation_energy_eV_per_atom": -0.604, "structure_is_from": "the Materials Project"}, {"formula": "Gd8Re13B12", "space_group": "R-3m", "share_of_atoms": 0.323, "formation_energy_eV_per_atom": -0.427, "structure_is_by_analogy": true}, {"formula": "Re3B", "space_group": "Cmcm", "share_of_atoms": 0.056, "formation_energy_eV_per_atom": -0.226, "structure_is_from": "the Materials Project"}], "energy_above_that_mixture_meV_per_atom": -26}, "structure": {"cell": {"a": 6.779, "b": 10.438, "c": 7.507, "beta": 91.06}, "sites": [["Gd", "8f", 0.229, 0.1728, 0.1761], ["Re", "4e", 0, 0.9131, 0.25], ["Re", "8f", 0.1014, 0.4086, 0.4114], ["B", "8f", 0.1039, 0.0462, 0.4655], ["B", "8f", 0.1271, 0.2138, 0.5207], ["B", "8f", 0.1995, 0.4517, 0.1307]], "relaxed_in": "r²SCAN", "before_relaxation": {"source": "a calculated one from the Open Quantum Materials Database", "space_group": "C2/c", "cell": {"a": 6.788, "b": 10.465, "c": 7.515, "beta": 91.04}, "sites": [["Gd", "8f", 0.2298, 0.1722, 0.1769], ["Re", "4e", 0, 0.9129, 0.25], ["Re", "8f", 0.1016, 0.4082, 0.4116], ["B", "8f", 0.1035, 0.0466, 0.4648], ["B", "8f", 0.1261, 0.2139, 0.5203], ["B", "8f", 0.2003, 0.4523, 0.1306]]}}, "notes_on_the_results": {"notes": ["The relaxed crystal is itself among the listed phases, one built by analogy with a form of Sm₂Re₃B₆.", "The magnetic order is undecided, since the lowest states are too close to rank with confidence."]}, "run_times": {"relaxation_and_ground_state": ["The learned potential PET-OMat, first guess at the structure, which DFT may not use (22 atoms): 13 s on 4 vCPUs (AMD EPYC).", "Our DFT code, r²SCAN single point (22 atoms, 45 k-points, spin-polarised): 34 s on 4 vCPUs (AMD EPYC).", "Our DFT code, r²SCAN single point, 13 runs (spin-polarised): from 17 s (22 atoms, 180 k-points, light settings) to 2.1 min (22 atoms, 360 k-points) on 16 vCPUs (AMD EPYC), summing to 10 min.", "Our DFT code, r²SCAN relaxation, 2 runs (22 atoms, spin-polarised): 50 s (144 k-points, 7 steps) and 90 s (360 k-points, 4 steps) on 16 vCPUs (AMD EPYC).", "Our DFT code, r²SCAN single point with band energies (22 atoms, 360 k-points, bands at 275 k-points, spin-polarised): 84 s on 16 vCPUs (AMD EPYC).", "Our DFT code, r²SCAN single point with density of states (22 atoms, 81 k-points, 648-point k-mesh for the density of states, spin-polarised): 34 s on 16 vCPUs (AMD EPYC).", "Our DFT code, r²SCAN+SOC single point with density of states (22 atoms, 81 k-points, 648-point k-mesh for the density of states): 11 min on 16 vCPUs (AMD EPYC).", "Together these used 6.8 vCPU-hours."]}}